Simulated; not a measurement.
{"reaction": "Sr(acac)2 → Sr(acac) + acac", "what": "Loss of acac from bis(acetylacetonato)strontium as a radical, in the gas", "ligands": {"acac": "acetylacetonato"}, "about": "Each species is calculated as one uncharged molecule in vacuum, in its lowest form found, whatever its form in a real solid, liquid or vapour. Molecules are chosen to fill series, and some have never been made.", "series": ["Loss of acac from M(acac)2 as a radical, in the gas", "Loss of X from SrX2 as a radical, in the gas"], "method": {"program": "The DFT code, in Gaussian basis sets, with all electrons and scalar relativity (X2C).", "structures": "Shapes, conformers and spins were searched with the learned potential OrbMol-v2. The lowest few of each spin were then relaxed in PBE0-D3(BJ), which also gave the harmonic vibrations. That used x2c-TZVPPall on C and H, and the energies' basis on other atoms.", "energies": "Single points on those structures, each with a search for lower electronic states, in x2c-TZVPPall (quadruple zeta from K on) with added diffuse functions, and with no counterpoise correction. Open shells are unrestricted, and so is a singlet where that lowers it. Each species has the spin that is lowest in ωB97M-V, which is the main method. ωB97M(2) is a double hybrid.", "CCSD(T)": "On restricted Hartree–Fock orbitals, in x2c-TZVPPall, plus MP2's change on going to x2c-QZVPPall with added diffuse functions. Hf to Hg instead have cc-pwCVTZ-PP and cc-pwCVQZ-PP, with core potentials. The valence is correlated, with any shells just under it, and the rest is frozen. It isn't extrapolated to a complete basis.", "thermal_terms": "An ideal gas at 1 bar, of rigid rotors with PBE0-D3(BJ)'s unscaled harmonic vibrations. The entropy of modes under about 100 cm⁻¹ is damped by Grimme's formula. Only one conformer counts, so entropies and free energies of floppy molecules are rough. All the methods share these terms, and the spin–orbit shift.", "charges_and_bond_orders": "Intrinsic charges and spin populations come from the DFT code's own form of intrinsic atomic orbitals, and bond orders are Wiberg–Mayer indices in similar orbitals.", "spin_orbit_coupling": "Its shift is that of self-consistent two-component PBE0, in a triple-zeta basis with spin–orbit core potentials on heavy atoms. A light degenerate radical has its first-order lowering instead, and a free F, Cl or Br atom has its hydride's shift plus that lowering (an atom's from the DFT code's built-in PBE atom)."}, "check_against_measurements": "This reaction counts as unchecked, as the check had too few cases like it. On 36 measured main-group bond enthalpies (nearly all to H, halogens or alkyls, and none of them to Ga or In), ωB97M-V is off by a mean of 10 kJ/mol (3.1%), and passes the marks that were set beforehand.", "check_of_the_search": "Of 139 random reactions that were searched again, with 2.5 times the effort and other random starts, 0 of 263 species and 2 of 32 saddles came out over 4 kJ/mol lower. The largest fall in a barrier was 41 kJ/mol (13%). The reaction enthalpies moved by a mean of 0.1 kJ/mol (0.04%). That leaves out 1 whose repeat hadn't ended.", "products_less_reactants": {"enthalpy_at_298_K_kJ_per_mol": {"ωB97M-V": 495.0, "PBE0-D3(BJ)": 477.9, "r²SCAN-D4": 479.6, "ωB97M(2)": 484.1, "CCSD(T)": 491.7}, "agreement": "The 5 values agree on its sign. They span 17 kJ/mol, or 3% of ωB97M-V's.", "its_parts_kJ_per_mol": {"ωB97M-V electronic energy": 503.7, "spin–orbit shift": 0.0, "PBE0-D3(BJ) zero-point energy": -7.6, "heating to 298 K": -1.1}, "PBE0-D3(BJ)_entropy_at_298_K_J_per_mol_K": 199, "ωB97M-V_Gibbs_energy_at_1_bar_kJ_per_mol": {"298 K": 436, "500 K": 392, "700 K": 350}, "D3(BJ)_dispersion's_part_of_PBE0's_value_kJ_per_mol": 7.9}, "the_broken_bond_in_PBE0-D3(BJ)": {"ligand": "acac", "binds": "by 2 of its 2 possible donor atoms", "distances_Å": {"Sr–O": [2.374, 2.375]}, "sum_of_those_bonds'_orders": 0.28, "ligand's_intrinsic_charge_e": -0.92, "ligand's_Bader_charge_e": -0.86, "electronic_energy_to_part_the_unrelaxed_fragments_kJ_per_mol": 539, "their_relaxation_afterwards_kJ_per_mol": {"the rest": -2, "the ligand": -52}}, "ceilings_on_the_rate": {"method": "A rough ceiling, as no path was searched: the equilibrium constant, times the rate at which the two products would rejoin if every collision of hard spheres 5 Å across did so, and at most kT/h. A barrier to rejoining, a change of spin or the need to line up makes the real rate lower, perhaps by powers of ten. It's the forward rate alone, in the high-pressure limit, so a small molecule at a reactor's pressure can be far slower, and a surface far faster. The rates aren't checked against measurements, and an error of 10 kJ/mol changes one 8-fold at 300 °C. The methods share their entropies, whose error can be tenfold too, and isn't in the spread.", "200 °C": {"log10_of_the_rate_per_s": {"ωB97M-V": -34.3, "PBE0-D3(BJ)": -32.4, "r²SCAN-D4": -32.6, "ωB97M(2)": -33.1, "CCSD(T)": -33.9}, "spread_across_methods_in_powers_of_ten": 1.9, "in_ωB97M-V": {"set_by": "the products' parting", "ΔH_kJ_per_mol": 493, "log10_of_the_prefactor_of_exp(−ΔH/RT)_per_s": 20.1}}, "300 °C": {"log10_of_the_rate_per_s": {"ωB97M-V": -24.7, "PBE0-D3(BJ)": -23.1, "r²SCAN-D4": -23.3, "ωB97M(2)": -23.7, "CCSD(T)": -24.4}, "spread_across_methods_in_powers_of_ten": 1.6, "in_ωB97M-V": {"set_by": "the products' parting", "ΔH_kJ_per_mol": 492, "log10_of_the_prefactor_of_exp(−ΔH/RT)_per_s": 20.1}}, "400 °C": {"log10_of_the_rate_per_s": {"ωB97M-V": -18.0, "PBE0-D3(BJ)": -16.6, "r²SCAN-D4": -16.8, "ωB97M(2)": -17.1, "CCSD(T)": -17.7}, "spread_across_methods_in_powers_of_ten": 1.3, "in_ωB97M-V": {"set_by": "the products' parting", "ΔH_kJ_per_mol": 490, "log10_of_the_prefactor_of_exp(−ΔH/RT)_per_s": 20.1}}}, "species": [{"species": "Sr(acac)2", "name": "bis(acetylacetonato)strontium", "formula": "C10H14O4Sr", "spin": "singlet", "starts_relaxed": {"by the learned potential": 32, "by DFT, until clearly higher": 2}, "in_PBE0-D3(BJ)": {"bonds_to_the_centre": [{"ligand": "acac", "count": 2, "binds": "by 2 of its 2 possible donor atoms", "distances_Å": {"Sr–O": [2.374, 2.375]}, "sum_of_those_bonds'_orders": 0.28, "ligand's_intrinsic_charge_e": -0.92}], "angles_degrees": {"O–Sr–O": [75, 129]}, "centre's_charge_e": {"intrinsic": 1.84, "Bader": 1.71}, "dipole_moment_D": 0.01, "highest_filled_level_eV": -6.33, "orbital_gap_eV": 5.25, "zero_point_energy_kJ_per_mol": 586.7, "entropy_at_298_K_J_per_mol_K": 584, "strongest_harmonic_infrared_bands_[cm⁻¹,km/mol]": [[1451, 527], [1471, 177], [1515, 755], [1564, 760], [1651, 1423]], "atoms_Å": "Sr 0.000 0.000 0.000; C -2.845 2.214 3.022; C -2.164 1.043 2.367; O -1.364 1.317 1.431; C -2.465 -0.246 2.835; C -1.934 -1.452 2.350; C -2.385 -2.736 2.990; O -1.099 -1.561 1.411; H -3.406 2.767 2.265; H -2.085 2.894 3.413; H -3.517 1.921 3.826; H -3.174 -0.317 3.648; H -1.513 -3.265 3.379; H -3.103 -2.583 3.794; H -2.830 -3.376 2.225; C 4.481 0.386 -1.378; C 2.990 0.265 -1.538; O 2.318 0.204 -0.472; C 2.463 0.227 -2.839; C 1.106 0.117 -3.184; C 0.743 0.096 -4.644; O 0.146 0.032 -2.370; H 4.703 1.280 -0.791; H 4.847 -0.469 -0.806; H 5.008 0.437 -2.328; H 3.170 0.289 -3.654; H 0.066 0.927 -4.852; H 1.609 0.163 -5.299; H 0.194 -0.823 -4.860"}}, {"species": "Sr(acac)", "name": "(acetylacetonato)strontium", "formula": "C5H7O2Sr", "spin": "doublet", "⟨S²⟩_in_ωB97M-V": 0.75, "starts_relaxed": {"by the learned potential": 24, "by DFT, until clearly higher": 1}, "in_PBE0-D3(BJ)": {"bonds_to_the_centre": [{"ligand": "acac", "count": 1, "binds": "by 2 of its 2 possible donor atoms", "distances_Å": {"Sr–O": [2.323, 2.323]}, "sum_of_those_bonds'_orders": 0.29, "ligand's_intrinsic_charge_e": -0.96}], "angles_degrees": {"O–Sr–O": [75]}, "centre's_charge_e": {"intrinsic": 0.96, "Bader": 0.86}, "centre's_intrinsic_spin_population": 0.95, "dipole_moment_D": 2.21, "highest_filled_level_eV": -3.29, "orbital_gap_eV": 1.95, "zero_point_energy_kJ_per_mol": 293.5, "entropy_at_298_K_J_per_mol_K": 409, "strongest_harmonic_infrared_bands_[cm⁻¹,km/mol]": [[1442, 180], [1473, 81], [1499, 87], [1569, 378], [1652, 720]], "atoms_Å": "Sr 0.000 0.000 0.000; C 4.515 -1.122 -0.200; C 3.214 -0.777 0.463; O 2.233 -0.562 -0.306; C 3.165 -0.714 1.862; C 2.028 -0.406 2.621; C 2.142 -0.381 4.117; O 0.888 -0.141 2.142; H 4.796 -0.311 -0.875; H 4.375 -2.014 -0.815; H 5.320 -1.296 0.511; H 4.079 -0.921 2.400; H 3.144 -0.615 4.469; H 1.851 0.608 4.479; H 1.432 -1.095 4.540"}}, {"species": "acac", "name": "the neutral radical of the acetylacetonato ligand", "formula": "C5H7O2", "smiles": "CC(=O)C=C(C)[O]", "spin": "doublet", "⟨S²⟩_in_ωB97M-V": 0.77}], "run_times": ["search over shapes, conformers and spins, with the learned potential OrbMol-v2, 3 runs (14 to 29 atoms): 41 to 210 s each on 4 vCPUs (AMD EPYC, Intel Xeon).", "PBE0-D3(BJ) relaxations and vibrations, in the DFT code (29 atoms): 384 s on 16 vCPUs (AMD EPYC).", "single points in four functionals, with PBE0's charges and bond orders, in the DFT code (29 atoms): 183 s on 16 vCPUs (AMD EPYC).", "PBE0-D3(BJ) relaxations and vibrations, in the DFT code (15 atoms): 350 s on 8 vCPUs (Intel Xeon).", "single points in four functionals, with PBE0's charges and bond orders, in the DFT code (15 atoms): 376 s on 8 vCPUs (AMD EPYC).", "PBE0-D3(BJ) relaxations and vibrations, in the DFT code (14 atoms): 62 s on 4 vCPUs (AMD EPYC).", "single points in four functionals, with PBE0's charges and bond orders, in the DFT code (14 atoms): 60 s on 4 vCPUs (AMD EPYC).", "PBE0 single points without and with spin–orbit coupling, in the DFT code (29 atoms): 19 s on 16 vCPUs (AMD EPYC).", "CCSD(T) in a triple-zeta basis, and MP2 in a quadruple-zeta one, in the DFT code (29 atoms): 59 s on one H200.", "PBE0 single points without and with spin–orbit coupling, in the DFT code, 2 runs (14 to 15 atoms): 97 to 190 s each on 4 vCPUs (AMD EPYC).", "CCSD(T) in a triple-zeta basis, and MP2 in a quadruple-zeta one, in the DFT code, in which at least one calculation stopped for want of memory (15 atoms): 298 s on 16 vCPUs (AMD EPYC).", "CCSD(T) in a triple-zeta basis, and MP2 in a quadruple-zeta one, in the DFT code (15 atoms): 1,212 s on 32 vCPUs (AMD EPYC).", "CCSD(T) in a triple-zeta basis, and MP2 in a quadruple-zeta one, in the DFT code (14 atoms): 330 s on 16 vCPUs (AMD EPYC).", "PBE0-D3(BJ) single points of the two unrelaxed fragments, in the DFT code (15 atoms): 25 s on 8 vCPUs (AMD EPYC)."]}